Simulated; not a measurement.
{"formula": "Fe", "space_group": "Im-3m", "property": "lattice thermal conductivity", "of": {"temperature_K": 300}, "method": {"name": "the phonons' Boltzmann equation with three-phonon, four-phonon and isotope scattering but none by electrons or spins, and wave-like tunnelling between branches, on forces from r²SCAN", "program": "The DFT code, phono3py 4.13 and FourPhonon 1.3, with our own scripts for the force constants", "known_error": "In our test on six metals, against the lattice's part in published calculations that have the electrons' scattering, three came within 15% and three were about 2 to 4 times too high, and four carbides and nitrides that we checked for their high values were 4 to 9 times too high."}, "notes": ["The conductivity is a mean over directions, for the perfect lattice as it is at 0 K, whether or not that survives to this temperature.", "The force constants were fitted to the forces in 66 randomly displaced supercells.", "The forces are those of its ferromagnetic order at 0 K. Heat that the spins carry is left out, and so is their scattering of phonons.", "In r²SCAN the crystal has no gap, or one of under 0.1 eV. Heat that electrons carry, which is most of a good metal's, is left out, and so is their scattering of phonons. In our test, InAs, InSb and black phosphorus, whose calculated gaps are under 0.1 eV, came within 13% of their measured conductivities. Cu, TiC and θ-TaN came within 15% of the lattice's part in published calculations that have that scattering, but W was 4 times as high. Al was about 2 to 3.5 times as high as published even without it.", "The strongest bonds set the cubic forces' share, which says little of a loosely held atom.", "The carriers' medians are weighted by the heat that each mode carries, and that of the free path needn't be the product of the other two. These medians follow whichever modes still carry the heat, so more scattering can raise them.", "Branches are counted from the lowest at each wavevector.", "The phonons' mesh has 29,791 wavevectors, and a listed mode's share of the heat is that of all its equivalent wavevectors together. The modes nearest Γ also stand for the longer waves that the mesh misses, so their shares, and those of the lowest frequencies, depend on the mesh. The four-phonon rates are sampled at random, so the lifetime and share of a mode that is scattered mostly that way can be far off.", "The grains' walls are taken to scatter every phonon.", "The heat capacity and the diffusivity too are the vibrations' alone.", "The supercells' electrons are smeared by 0.2 eV, which weakens any anomaly that comes from the Fermi surface.", "Wavevectors q are in the reciprocal axes of the conventional cell.", "The remaining notes are on the crystal's structure and ground state.", "r²SCAN can give a metal moments that are too large, or that the real one lacks, and can choose the wrong order."], "caution": "Some of these results are doubtful; see the notes after them.", "structure": {"cell": {"a": 2.866}, "sites": [["Fe", "2a", 0, 0, 0]], "relaxed_in": "r²SCAN", "starting_structure": "a measured one from the Crystallography Open Database"}, "values": {"conductivity_W_per_m_K": 120, "isotopically_pure_conductivity_W_per_m_K": 130, "conductivity_in_100_nm_grains_W_per_m_K": 70, "lattice_thermal_diffusivity_mm2_per_s": 36, "isochoric_heat_capacity_MJ_per_m3_K": 3.21, "heat_carriers": {"median_free_path_nm": 61, "median_speed_km_per_s": 2.9, "median_lifetime_ps": 14, "percent_of_heat_capacity_that_carries_half_the_heat": 20}, "frequency_below_which_heat_is_carried_cm-1": {"50%": 182, "90%": 248}, "percent_of_heat_by_frequency_cm-1": {"0 to 50": 5, "50 to 100": 8, "100 to 150": 18, "150 to 200": 32, "200 to 250": 29, "250 to 300": 9}, "percent_of_heat_by_branch": {"1": 36, "2": 38, "3": 26}, "modes_that_carry_the_most_heat": [{"branch": 3, "at": "q = (1/31, 1/31, 0)", "equivalent_wavevectors": 12, "frequency_cm-1": 32, "speed_km_per_s": 6.0, "lifetime_ps": 200, "percent_of_heat": 1.6}, {"branch": 3, "at": "q = (2/31, 0, 0)", "equivalent_wavevectors": 6, "frequency_cm-1": 40, "speed_km_per_s": 5.2, "lifetime_ps": 230, "percent_of_heat": 0.6}, {"branch": 3, "at": "q = (3/31, 2/31, 1/31)", "equivalent_wavevectors": 48, "frequency_cm-1": 84, "speed_km_per_s": 5.9, "lifetime_ps": 20, "percent_of_heat": 0.4}, {"branch": 3, "at": "q = (2/31, 1/31, 1/31)", "equivalent_wavevectors": 24, "frequency_cm-1": 56, "speed_km_per_s": 6.1, "lifetime_ps": 33, "percent_of_heat": 0.4}, {"branch": 2, "at": "q = (1/31, 1/31, 0)", "equivalent_wavevectors": 12, "frequency_cm-1": 19, "speed_km_per_s": 3.6, "lifetime_ps": 130, "percent_of_heat": 0.4}, {"branch": 3, "at": "q = (3/31, 1/31, 0)", "equivalent_wavevectors": 24, "frequency_cm-1": 66, "speed_km_per_s": 5.6, "lifetime_ps": 34, "percent_of_heat": 0.3}, {"branch": 2, "at": "q = (2/31, 1/31, 1/31)", "equivalent_wavevectors": 24, "frequency_cm-1": 30, "speed_km_per_s": 3.4, "lifetime_ps": 82, "percent_of_heat": 0.3}, {"branch": 3, "at": "q = (5/31, 4/31, 1/31)", "equivalent_wavevectors": 48, "frequency_cm-1": 140, "speed_km_per_s": 5.2, "lifetime_ps": 14, "percent_of_heat": 0.3}], "heat_capacity_weighted_anharmonic_linewidth_percent_of_frequency": 0.27, "cubic_forces_at_classical_thermal_displacements_percent_of_harmonic": 12, "four_phonon_percent_of_heat_carrying_phonons_scattering": 18, "tunnelling_percent_of_conductivity": 0}, "measured": ["Measured: thermal conductivity 80.3 W/(m K) (α (bcc), 293 K).", "Measured: thermal conductivity 80 W/(m K) (ferrite).", "Measured: thermal conductivity 75.3 W/(m K) (bcc, 293 K)."], "ground_state": {"method": "r²SCAN", "program": "dft", "energy_above_hull_meV_per_atom": 0, "magnetic_order": "ferromagnetic"}, "notes_on_the_results": {"notes": ["Its phonons live so long that scattering by electrons, which is left out, may well dominate. So the conductivity may be several times too high, and fall too fast with temperature.", "The conductivity would be 51% higher without four-phonon scattering, and 35% lower in the relaxation-time approximation. The rise without four-phonon scattering is more than those collisions' share suggests, partly since it rests on modes with little other scattering, which are sampled coarsely.", "A separate calculation of its harmonic spectrum, by frozen waves, found no imaginary mode at its own wavevectors."]}, "run_times": {"this_property": ["Drawing of randomly displaced supercells: 1 s on 4 vCPUs (AMD EPYC).", "r²SCAN single point, 70 runs (spin-polarised): from 33 s (16 atoms, 4×4×4 k-mesh) to 7.1 min (29 atoms, 128 k-points) on 16 vCPUs, summing to 2.6 h.", "phono3py and FourPhonon, phonon Boltzmann transport with three-phonon scattering and randomly sampled four-phonon processes, after a fit of force constants to given forces (1 atom, 29,791 three-phonon q-points): 11 min on 16 vCPUs (Intel Xeon).", "Together these used 45 vCPU-hours."]}}